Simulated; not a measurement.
{"formula": "Ag3SbSe4", "space_group": "I-42m", "property": "Mössbauer parameters", "of": {"nucleus": "121Sb"}, "method": {"name": "r²SCAN+rVV10", "program": "dft", "known_error": "In our tests its isomer shifts missed 16 measured ones by 0.5 mm/s on average, and its quadrupole couplings missed 83 measured ones of various elements, three of them Sb's, by 10% in the median."}, "notes": ["The parameters are for atoms at rest. The coupling is eQVzz, for a tabulated quadrupole moment Q of −543 mb (Stone, IAEA, INDC(NDS)-0833, 2021).", "The isomer shift is against InSb, from the density at the nucleus by a straight line that is fitted to measured shifts. In our tests that line put InSb itself at +0.47 mm/s, and not at zero. How well it ranks similar crystals hasn't been tested.", "Spin–orbit coupling is left out, which can move the gradients at and beside Sb. In our tests it moved some heavy elements' by next to nothing, and Bi's in Bi₂Se₃ by over half.", "The remaining notes are on the crystal's structure and ground state.", "r²SCAN+rVV10 puts Cu's and Ag's filled d levels too high, so such a compound's gap is typically 0.6 to 1.1 eV too narrow, and can close."], "structure": {"cell": {"a": 6.041, "c": 11.893}, "sites": [["Ag", "2a", 0, 0, 0], ["Ag", "4d", 0, 0.5, 0.25], ["Sb", "2b", 0, 0, 0.5], ["Se", "8i", 0.2413, 0.2413, 0.3765]], "relaxed_in": "r²SCAN+rVV10", "starting_structure": "a calculated one from the Alexandria database"}, "values": {"sites": {"Sb": {"isomer_shift_mm_per_s": 0.0, "quadrupole_coupling_mm_per_s": -0.28, "Vzz_1e21_V_per_m2": 0.63, "asymmetry": 0, "Vzz_axis": "along c"}}}, "ground_state": {"method": "r²SCAN+rVV10", "program": "dft", "energy_above_hull_meV_per_atom": 52, "magnetic_order": "none"}, "notes_on_the_results": {"notes": ["By Löwdin's projections, Sb's valence shell holds 1.51 s and 2.57 p electrons, of which the p orbital along the axis of Vzz holds 0.85 electrons, and the two across it 0.86 each on average. These counts move charge from anions to cations, so they compare only between sites with like neighbours, and to about 0.03 electron. So small an imbalance says little about the gradient. In a few test crystals an s electron was worth about −19 mm/s of shift, and a p electron +1."]}, "run_times": {"this_property": ["r²SCAN+rVV10 single point with electric field gradients, 2 runs (8 atoms): 10 s (864 k-points) and 23 s (2,025 k-points) on 16 vCPUs.", "r²SCAN+rVV10 single point (8 atoms, 432 k-points): 28 s on 4 vCPUs (AMD EPYC).", "Together these used 11 vCPU-minutes."]}}